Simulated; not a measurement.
{"formula": "CrUF6", "space_group": "C2/m", "property": "band gap", "method": {"name": "HSE06, without phonons or spin–orbit coupling", "program": "dft", "known_error": "We have no test on such magnets, and in our tests on four magnetic dioxides of actinides HSE06 missed the measured gap by 0.3 eV on average."}, "notes": ["Spin–orbit coupling, which is left out, splits a partly filled f shell, and may change this gap markedly.", "Coordinates of k are in the reciprocal axes of the conventional cell.", "The remaining notes are on the crystal's structure and ground state.", "The ground state's moments on uranium are the spins alone, without the orbital moments that spin–orbit coupling brings. The real moments on uranium, and their order, may be quite different, or they may vanish.", "r²SCAN+U can choose the wrong magnetic order, or give one to a crystal that really has none.", "With a U, an order of the d orbitals can distort a crystal far more than it really does."], "caution": "The crystal's structure or ground state is in some doubt; see the notes after the results.", "values": {"band_gap_eV": 2.39, "gap_type": "direct", "valence_top_at": "zone-boundary point k = (1, 0, 0)", "conduction_bottom_at": "zone-boundary point k = (1, 0, 0)", "least_direct_gap_eV": 2.39, "band_gap_with_spin_orbit_eV": null, "sizes_of_the_largest_moments_within_atomic_spheres_μB": {"Cr": 3.14, "U": 1.68}}, "structure": {"cell": {"a": 10.32, "b": 5.922, "c": 5.854, "beta": 124.08}, "sites": [["Cr", "2a", 0, 0, 0], ["U", "2d", 0, 0.5, 0.5], ["F", "4i", 0.2569, 0, 0.3472], ["F", "8j", 0.0413, 0.2371, 0.8084]], "relaxed_in": "r²SCAN+U (U = 1 eV on Cr and 1 eV on uranium)", "starting_structure": "a calculated one from the Alexandria database"}, "ground_state": {"method": "r²SCAN+U", "program": "dft", "energy_above_hull_meV_per_atom": 85, "band_gap_eV": 0.91, "band_gap_with_spin_orbit_eV": 0.84, "magnetic_order": "ferromagnetic"}, "notes_on_the_results": {"notes": ["Both edges belong to the majority spin.", "The valence bands are as high at the zone-boundary point k = (0, 0, 0.5), to within 0.01 eV.", "HSE06 with spin–orbit coupling isn't set up here for magnets. The change that the coupling makes in r²SCAN+U would leave a gap of 2.32 eV, but what it does to this partly filled shell there needn't hold in HSE06.", "The remaining notes are on the crystal's structure and ground state.", "The crystal's relaxation moved far from the starting structure.", "The crystal's relaxation began in space group I4/mmm with 8 atoms in the primitive cell, and didn't keep that symmetry."]}, "run_times": {"this_property": ["HSE06 single point with band energies, 2 runs (8 atoms, 48 k-points, bands at 2 k-points, spin-polarised): 87 s to 1.7 min each on 16 vCPUs (Intel Xeon).", "PBEsol+U single point, 2 runs (8 atoms, 16 k-points, spin-polarised): 6 to 7 s each on 4 vCPUs (Intel Xeon).", "PBEsol+U search for the lowest filling of the orbitals (8 atoms, 16 k-points, spin-polarised, light settings): 33 s on 4 vCPUs (Intel Xeon).", "Together these used 53 vCPU-minutes."]}}